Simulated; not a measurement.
{"formula": "K2Na3InO4", "space_group": "Pnnm", "property": "spin–orbit splittings at the band edges", "method": {"name": "r²SCAN with spin–orbit coupling", "program": "dft", "known_error": "In our tests on 11 semiconductors with no atom heavier than tellurium, r²SCAN's split-off energies were typically 5% under the measured ones (in Carrier and Wei, arXiv:cond-mat/0403409), while its gaps are usually too narrow, and its spin splittings have had only one test against measurement (Sakano et al., arXiv:1205.3005)."}, "notes": ["The bands, and so the gap, were made self-consistent with spin–orbit coupling, with no atom moved.", "The crystal has an inversion, which with time reversal keeps every level twofold, so no band's spins are split.", "The remaining notes are on the crystal's structure and ground state.", "The gap in r²SCAN is typically 20 to 30% too narrow, by our tests."], "structure": {"cell": {"a": 9.212, "b": 9.504, "c": 7.533}, "sites": [["K", "4e", 0, 0, 0.2438], ["K", "4g", 0.2667, 0.2637, 0], ["Na", "4g", 0.2629, 0.925, 0], ["Na", "8h", 0.0175, 0.3495, 0.2487], ["In", "4g", 0.2274, 0.6284, 0], ["O", "4g", 0.0578, 0.778, 0], ["O", "4g", 0.4314, 0.7234, 0], ["O", "8h", 0.1994, 0.5164, 0.2327]], "relaxed_in": "r²SCAN", "starting_structure": "a measured one from the Crystallography Open Database"}, "values": {"r²SCAN_gap_without_the_coupling_eV": 2.59, "r²SCAN_gap_with_the_coupling_eV": 2.59, "valence_top_at": "Γ", "conduction_bottom_at": "Γ", "valence_spin_splitting_meV": 0, "valence_spin_splitting_coefficient_α_eV_Å": 0, "conduction_spin_splitting_meV": 0, "conduction_spin_splitting_coefficient_α_eV_Å": 0}, "ground_state": {"method": "r²SCAN", "program": "dft", "energy_above_hull_meV_per_atom": 0, "magnetic_order": "none"}, "notes_on_the_results": {"notes": ["Without the coupling, neither edge is a threefold level that lies clear of the other bands, so no split-off energy is given."]}, "run_times": {"this_property": ["r²SCAN+SOC single point with band energies (40 atoms, 3×3×3 k-mesh, with a search for the band edges over many further k-points): 39 s on 16 vCPUs (AMD EPYC)."]}}